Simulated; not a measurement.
{"formula": "LaCuGa5", "space_group": "P4/mmm", "property": "orbital make-up of the electronic states", "method": {"name": "r²SCAN, with Löwdin's projections of the states", "program": "our DFT code", "known_error": "In our tests on 61 crystals, our DFT code and VASP agreed within 0.05 eV on a centre and 1 point on a share nine times in ten, but another choice of orbitals often changes a share by 10 to 60% of itself, and typically moves a centre by 0.1 eV, or by 0.3 for an early metal's d and 0.7 for a metal's p."}, "notes": ["Our DFT code projects the states on free atoms' orbitals, made orthogonal by Löwdin's method, and our own script averages over energy, so counts and shares are approximate.", "A shell's centre is the mean energy of the middle 80% of its filled states, over all its element's atoms, and its marks are the means around their 10% and 90% points. Its count includes its share of the bonds, so a formally empty shell has one too.", "Energies are from the Fermi level, and states are counted down to −12 eV, or −17 for La 5d, Ga 4s and Ga 4p. A shell may have gaps between its marks, so its centre is a mean and needn't be a level. Weight in a distant band can pull a mark far out, and the centre too.", "Densities of states are of both spins, and are converged to about 5%, except beside narrow peaks and in dips. Those at the Fermi level are averaged over about 0.1 eV, so beside a steep edge they take in its tail.", "The rest of the states lies in shells that aren't named, such as most elements' outer s, or in no orbital, as between the atoms. Most metals' empty p shells aren't projected on, so their neighbours' counts and shares take in part of that weight.", "The d shell of La is wide enough to take in part of the neighbours' states, so its weight in the filled states and at the Fermi level can be too high.", "The f shell of La is empty in the free atom, so its count is mixed in from other states, and its weight in the filled states and at the Fermi level depends much on the projection."], "values": {"filled_shells": {"La 5d": {"electrons_per_atom": 2.6, "centre_eV": -2.91, "lower_mark_eV": -6.9, "upper_mark_eV": -0.6}, "La 4f": {"electrons_per_atom": 0.2, "centre_eV": -1.41, "lower_mark_eV": -4.5, "upper_mark_eV": -0.2}, "Cu 3d": {"electrons_per_atom": 9.6, "centre_eV": -3.93, "lower_mark_eV": -4.8, "upper_mark_eV": -3.0}, "Ga 4s": {"electrons_per_atom": 1.2, "centre_eV": -6.03, "lower_mark_eV": -9.1, "upper_mark_eV": -2.1}, "Ga 4p": {"electrons_per_atom": 1.9, "centre_eV": -3.39, "lower_mark_eV": -8.9, "upper_mark_eV": -0.7}}, "states_at_the_fermi_level_per_eV_per_atom": 0.38, "mean_states_per_eV_per_atom_in_ranges_from_the_fermi_level": {"−1.5 to 0 eV": 0.37, "−0.3 to 0 eV": 0.38, "0 to 0.3 eV": 0.4, "0 to 1.5 eV": 0.41}, "shares_at_the_fermi_level_percent": {"Ga 4p": 56, "Ga 4s": 15, "La 5d": 15, "La 4f": 5, "Cu 3d": 5, "the rest": 4}, "states_at_the_fermi_level_per_eV_per_atom_of_its_element": {"La 5d": 0.4, "La 4f": 0.15, "Cu 3d": 0.14, "Ga 4s": 0.079, "Ga 4p": 0.3}}, "structure": {"cell": {"a": 4.409, "c": 6.98}, "sites": [["La", "1a", 0, 0, 0], ["Cu", "1b", 0, 0, 0.5], ["Ga", "1c", 0.5, 0.5, 0], ["Ga", "4i", 0, 0.5, 0.3121]], "relaxed_in": "r²SCAN", "starting_structure": "a calculated one from the Alexandria database"}, "ground_state": {"method": "r²SCAN", "program": "our DFT code", "energy_above_hull_meV_per_atom": 160, "magnetic_order": "none"}, "notes_on_the_results": {"notes": ["Within 1.5 eV of the Fermi level the density of states, per eV and atom and averaged over about 0.1 eV, is highest (0.63) at the lower end of that range. Within 1.5 eV of the Fermi level it is lowest (0.29) at −0.60 eV."]}, "run_times": {"this_property": ["Our DFT code, r²SCAN single point with density of states (7 atoms, 320 k-points, 2,250-point k-mesh for the density of states): 64 s on 4 vCPUs (Intel Xeon)."]}}